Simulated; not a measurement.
{"material": "amorphous Si₅₉N₄₁ at 2.867 g/cm³", "nominal_atomic_percent": {"N": 41.0, "Si": 59.0}, "how_its_cells_were_made": "Learned potentials (NEPs) cooled 6 melts of about 100 atoms (starting temperature 3300 to 3700 K) at 5.8 to 26 K/ps, at the stated density. Of several coolings of each, the amorphous one of lowest energy was annealed by the learned potential PET-MAD. The amorphous ones were 5 from NEP89 and 1 from the NEP fitted to PBEsol. VASP, in r²SCAN+rVV10 without spin, then relaxed each glass's atoms at 0 K. Springs hindered gas molecules from forming while it was hot. The density is an input. So fast a quench leaves far more dangling bonds than a real film has, and the composition may really crystallise or unmix.", "cell": "Number 4 of 6. One cell's values scatter about the glass's.", "atoms_in_the_cell": {"N": 42, "Si": 60}, "structure": {"method": "A learned potential's quench, last relaxed in r²SCAN+rVV10 by our DFT code.", "cubic_cell_side_angstrom": 10.961, "positions_angstrom": {"N": [[7.31, 1.65, 0.07], [3.85, 0.24, 4.22], [1.75, 2.24, 4.62], [2.93, 2.08, 2.08], [5.69, 2.31, 4.88], [10.17, 7.74, 3.4], [7.72, 2.43, 6.97], [8.15, 0.78, 4.73], [5.29, 0.65, 1.54], [7.2, 4.54, 4.91], [10.11, 0.92, 6.88], [9.84, 2.44, 9.07], [4.68, 5.31, 1.98], [9.88, 3.04, 5.12], [5.81, 0.16, 6.51], [4.25, 5.96, 10.31], [10.76, 5.69, 5.39], [5.56, 1.73, 8.79], [7.61, 2.71, 2.74], [3.44, 0.99, 10.5], [2.35, 4.5, 0.73], [0.13, 6.03, 1.4], [0.8, 3.28, 7.0], [4.93, 3.21, 0.21], [5.39, 3.97, 7.07], [8.93, 6.48, 9.8], [1.39, 0.99, 8.56], [9.43, 3.57, 0.8], [3.42, 1.72, 6.69], [0.92, 2.28, 0.09], [9.14, 5.16, 3.16], [6.49, 6.67, 8.91], [0.47, 6.51, 7.95], [7.9, 10.94, 8.37], [0.15, 4.73, 9.93], [5.88, 10.26, 10.06], [1.74, 7.02, 10.36], [3.61, 10.31, 8.34], [0.47, 3.53, 2.63], [9.38, 4.66, 7.6], [1.9, 10.25, 6.11], [7.34, 3.96, 9.48]], "Si": [[4.85, 5.65, 6.65], [0.57, 10.03, 0.47], [2.49, 0.27, 7.41], [1.15, 5.58, 0.07], [0.14, 2.47, 3.98], [4.41, 8.21, 6.01], [4.8, 6.49, 8.77], [0.65, 8.96, 6.11], [10.22, 4.64, 2.0], [8.52, 3.37, 8.35], [1.67, 3.1, 1.45], [8.03, 9.4, 1.48], [6.31, 9.45, 5.96], [8.46, 2.2, 1.29], [6.85, 1.53, 3.79], [4.56, 0.22, 9.45], [2.57, 8.0, 2.97], [0.15, 0.25, 3.28], [4.26, 3.07, 8.07], [7.57, 4.42, 3.2], [3.96, 8.92, 1.34], [8.85, 8.22, 10.35], [3.39, 7.47, 10.64], [10.19, 5.68, 8.81], [9.05, 1.7, 5.8], [0.38, 7.61, 2.11], [9.48, 10.51, 7.76], [7.18, 7.7, 7.56], [7.2, 9.49, 9.13], [4.05, 4.71, 0.51], [9.49, 6.39, 4.35], [10.54, 3.2, 10.45], [4.69, 1.1, 5.57], [7.98, 10.01, 4.33], [7.36, 5.69, 10.07], [6.4, 5.81, 1.63], [9.71, 0.15, 1.48], [6.3, 2.75, 10.2], [9.26, 8.64, 6.5], [5.48, 10.7, 3.05], [1.7, 0.89, 10.33], [7.28, 6.28, 5.49], [10.63, 9.38, 9.44], [6.48, 3.42, 5.92], [2.43, 1.13, 3.47], [3.93, 6.08, 3.39], [4.17, 1.75, 0.92], [10.45, 4.24, 6.26], [1.25, 7.79, 8.86], [3.47, 8.51, 8.28], [2.25, 3.06, 6.03], [1.01, 6.61, 6.27], [6.77, 1.01, 7.66], [10.24, 9.24, 4.3], [3.0, 9.59, 4.83], [5.69, 7.34, 4.22], [6.11, 8.17, 2.11], [0.11, 1.95, 7.91], [6.6, 0.08, 0.51], [2.92, 5.28, 5.49]]}}, "density": {"method": "It's an input.", "g_per_cm3": 2.87}, "pressure": {"method": "The static pressure at that density, in r²SCAN+rVV10 by our DFT code.", "known_error": "It was within 1.5 GPa of VASP's in 19 films. It depends on the quench, and isn't a prediction of a deposited film's stress.", "gpa": -1.1}, "thermal_conductivity": {"method": "Calculated by the harmonic theory of Allen and Feldman, in r²SCAN+rVV10 without spin, by our plane-wave PAW DFT code. That relaxed the cell's atoms again at its volume, to 0.003 eV/Å, and found its force constants by perturbation theory, at 500 eV and the k-point (¼, ¼, ¼). They were interpolated to 4×4×4 wavevectors. The long-ranged forces of the Born charges are left out in this cell, where the filled and empty levels at that k-point, which may be a defect's, lie within 0.5 eV, and the levels there are smeared by 0.05 eV. A mode's diffusivity sums its couplings to the others by the heat flux, and we gave that sum's delta function a Gaussian's standard deviation of 1.4 meV, which is four spacings of the lower half of the modes. The modes have Bose–Einstein statistics, and the structure is frozen at every temperature. Anharmonicity, the long free paths of sound waves, any electrons' heat and a film's interfaces are left out.", "known_error": "It failed its check, and can read far too low. For 17 films of silicon nitride, silicon and carbon at room temperature, it gave a median 0.7 of the measured value, and 0.4 to 1.0 for eight in ten. It told them apart no better than one constant does. Hydrogenated silicon came out at a third of the measured value, and a bulk diamond-like carbon at under a tenth. Three carbon films read 0.8 to 1.5 at room temperature, and 0.4 to 0.9 at 100 K.", "cautions": ["Some of these results are doubtful; see the notes after them."], "at_300_k_w_per_m_k": 0.975, "along_x_y_and_z_at_300_k_w_per_m_k": [1.03, 0.926, 0.965], "by_temperature_w_per_m_k": {"100 K": 0.456, "150 K": 0.671, "200 K": 0.814, "250 K": 0.909, "300 K": 0.975, "400 K": 1.05, "500 K": 1.1, "600 K": 1.12}, "notes_on_the_results": {"cautions": ["In this cell, halving or doubling the Gaussian changes the value at 100 K by 13%."]}}, "run_times": ["r²SCAN+rVV10 relaxation, perturbation theory and Allen–Feldman sums in our DFT code (102 atoms): 619 s on 16 vCPUs (AMD EPYC)."]}